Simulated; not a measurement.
{"film": "amorphous Ga–Zn oxide (Ga:Zn = 5:1)", "defect": "one N in place of an O", "series": "N atoms in place of O in amorphous Ga–Zn oxide (Ga:Zn = 5:1), from site to site", "method": "Plane-wave PAW DFT in our DFT code, at the one k-point (¼, ¼, ¼) and at the film's own fixed lattice. r²SCAN found the structures, with the middle of a smooth cutoff at 330 eV in the searches and then at 540 eV. HSE06, DD-PBE0 and HISS are single points at those structures, at 510 eV. DD-PBE0 has 1/ε∞ = 0.309 of exact exchange, by the film's calculated ε∞, and HISS is a double range-separated hybrid. An even number of electrons was relaxed without spin, and then tested for a lower magnetic state in r²SCAN, but not in the hybrids. \"HSE06, relaxed\" is no single point, but has each structure converged again in HSE06. At each charge DFT relaxed starting structures about the site. Where a first round of those gave a form of the wanted sort, with an even number of electrons, a learned potential proposed more. The lowest form of that sort was taken, which needn't be the lowest in the cell. Where hops were searched, it then settled, step by step, into any lower minimum that it reaches with its charge kept, either over less than 0.2 eV or, if that minimum is no hop away, by a way no higher than its lowest hop. The film wasn't annealed about it. At −1 it's the ion N³⁻ at the chosen O's site, or within 2.5 Å of it. At 0 that N has one hole, and at +1 it's bonded to a neighbouring O, wherever the two then lie. A lone N with two holes, or one that is bonded to several O, wasn't searched. A single hole counts as trapped if two atoms have at least 0.45 of its spin in r²SCAN, by Hirshfeld's moments. r²SCAN tends to spread a hole, and to distort the film too little about it. It may find none where a hybrid would, and the hybrids' single points may bind one too weakly. That, or a missed form, would make the correlation energy U too low. A formation energy has the Fermi level at the same method's conduction edge, counts N from ½N₂ and O from ½O₂ at rest, and has Kumagai and Oba's correction for a charge's images. A level (q/q′) is the Fermi level at which those charges' lowest forms tie. Unless they say otherwise, levels are counted from the same method's conduction edge in the perfect cell, with its atoms at rest, so a positive one is in the band. The valence edge is that cell's highest filled level, and a level under it means that the holes would rather be in the band. Two charges' forms may lie at different places, and what is calculated from both then includes the energy of that move. The edges are from a 2×2×2 mesh through Γ. Electrons that spread over more than a quarter of the atoms are the band's, and give no value. Atoms' charges and spins, lengths and harmonic wavenumbers are r²SCAN's, the last with all but the defect's own atoms held. A free energy adds the ideal gases, those atoms' modes and an O₂'s spin states, less the chosen O's three modes for each O of the film that those atoms include or replace, and no other change in the film's vibrations or edges. To see whether the glass itself had relaxed, each of r²SCAN's forms was undone and relaxed, which can miss a gain. A form one hop away wasn't, and may include one. It's the end of a hop that was recorded, and others may end lower. In, Ga and Zn count as bonded to O, F or N within 2.65, 2.35 and 2.5 Å, and to Cl within 0.35 more. Two anions are bonded within 2.1 Å, or 2.3 with Cl. A metal's count of O leaves out an added O₂. Its bond to O is broken or made if it passes that length by 0.15 Å on both sides. Coordinates are in Å from the middle of the defect's anions, or from the O that has most of a lone hole, as are a form's distances to the chosen site and to other forms. The film's change leaves out any atom that is added or taken out, with its bonds.", "film's_making": "The film is modelled by 8 cubic, periodic and stoichiometric cells of 174 atoms, with no surface and no hydrogen of their own. A learned potential cooled each from a melt, at 10 K/ps from 1,900 to 700 K, at no pressure. r²SCAN relaxed the cells to zero pressure, though a cube keeps a shear stress of about 1 GPa, and aged them: it put a vacancy (neutral, and +2) or a proton at each O, or a hydride beside each metal atom, relaxed, undid that and relaxed again, and kept any form that was over 0.04 eV lower with no O–O or metal–metal bond. A wider search can still find lower ones. A sputtered or ALD film isn't made so, and its structure may differ.", "known_errors": "At 30 sites of ten such defects in three compositions, r²SCAN's search was repeated with up to twice the starts and other random shakes. Of their 55 forms, 51 kept their energy within 0.05 eV. The other four differed by 0.3 to 0.5 eV (20 to 35% of r²SCAN's mean gap), two each way, so a search can miss a lower form. In cells four times as large, relaxed again in r²SCAN at the lower cutoff and with no new search, 55 formation energies moved by 0.13 eV, and 39 levels by 0.12 (root mean squares; both about 9% of that gap). Those of charged added O, of two holes and of two trapped electrons moved by up to 0.5. At the same structures, 16 r²SCAN levels differed in VASP by 0.04 eV, and 47 formation energies by 0.08 (root mean squares; 3 and 6% of that gap). From each method's conduction edge, 27 two-electron levels of added O, and of N, F or Cl in an O's place, lay on average 0.60 eV higher in r²SCAN than in the RPA with G₀W₀'s edge, and 0.42 higher in HSE06 (20 and 14% of G₀W₀'s gap). DD-PBE0's and HISS's differed from the RPA's by 2 and 4% of it (root mean squares).", "lab_check": "No energy or level of this defect in an amorphous film was compared with a measurement, so those and their trends with composition are unchecked. In crystals, the enthalpies of making Zn₃N₂, GaN and InN from their metals' oxides and N₂, with O₂ given off, were compared with measured ones, at 298 K and with r²SCAN's harmonic modes. HSE06's were 8% too low (0.39 eV for each N; a root mean square), which misses our bar of 0.2 eV, DD-PBE0's 8%, r²SCAN's 6% and HISS's 3%. HSE06's changes between metals were off by 22% of the measured changes, within our bar of 50%. In crystalline ZnO, the (0/−1) level's depth under the conduction edge was compared with a measured optical threshold. HSE06's was 45% too shallow (0.95 eV), which misses our bar of 0.3 eV, r²SCAN's 72%, DD-PBE0's 30% and HISS's 27%, though a threshold can overstate a level's depth. There HSE06 puts most of the neutral form's hole on N, as is observed. The level's change between oxides is unchecked. HSE06's gap of amorphous InGaZnO₄ is 21% under measured ones, and DD-PBE0's and HISS's are 8 to 9% over.", "cell": {"atoms": "Ga60 Zn12 O102", "side_Å": 12.77, "film's_density_g/cm³": 5.2}, "site": "cell 1, site 151 (Ga2Zn2), an O that was chosen at random, apart from its cell's others", "that_O_in_the_perfect_film": {"its_metals_(and_how_many_O_each_has)": "Ga at 1.90 Å (5 O), Ga at 1.92 Å (5 O), Zn at 2.01 Å (4 O), Zn at 2.12 Å (5 O)", "Bader_charge_e": -1.32, "electron's_potential_energy_over_the_mean_at_O_eV": -0.09, "atoms_within_3.5_Å_of_it_xyz": "O 0.00 0.00 0.00; Ga -1.84 -0.17 0.46; Ga -0.09 -0.67 -1.80; Zn 1.41 -0.28 1.41; Zn -0.01 2.05 0.54; O -1.97 -0.78 -1.44; O -1.23 1.23 2.02; O 1.60 0.12 -2.32; O -0.34 2.44 -1.39; O 1.32 1.63 1.91; O 0.55 -2.42 -1.61; O -2.14 -2.00 0.72; Ga 1.12 1.89 -2.39; O 2.34 -1.90 1.25; Ga 1.79 -2.77 -0.26; O -3.22 1.03 0.55; O 0.90 -0.59 3.32"}, "cell's_gap_eV": {"r²SCAN": 2.16, "HSE06": 3.38, "DD-PBE0": 4.69, "HISS": 4.34, "HSE06, relaxed": 3.43}, "calculated_static_permittivity_in_the_correction": 11.0, "charges": [{"charge": "+1", "starting_structures": "33, of which 2 shared their charge with a band, or had no bond to hold it", "it_is": "N bonded to an O", "bonds": ["O–N at 1.490 Å"], "its_anions": [{"atom": "O", "its_metals_(and_how_many_O_each_has)": "Ga at 1.90 Å (5 O), Ga at 1.92 Å (5 O), Zn at 2.48 Å (4 O)", "Bader_charge_e": -0.94}, {"atom": "N", "its_metals_(and_how_many_O_each_has)": "Ga at 1.84 Å (3 O), Zn at 1.96 Å (3 O), Zn at 1.98 Å (4 O)", "Bader_charge_e": -0.89}], "from_the_chosen_site_Å": 2.16, "film's_change": {"furthest_move": "Ga by 1.34 Å", "move_over_0.5_Å": "3 Ga, 4 O and 1 Zn", "bonds_broken": "6 Ga–O and 1 Zn–O", "bonds_made": "4 Ga–O"}, "atoms_within_3.5_Å_xyz": "O -0.26 0.44 0.54; N 0.26 -0.44 -0.54; Zn 1.05 1.13 -1.45; Ga -1.17 -1.17 -1.46; Zn 2.02 -1.05 0.07; Ga -2.01 1.17 0.62; Ga 0.18 0.40 2.41; O -2.42 0.12 -1.11; O 2.71 0.69 -0.64; O 1.70 -1.05 2.06; O -1.32 1.60 2.41; O 0.87 3.00 -0.89; O -0.69 -1.10 3.08; O -3.14 -0.05 1.47", "its_own_atoms'_wavenumbers_cm⁻¹": [909, 794, 581, 449, 420, 243], "highest_filled_Kohn–Sham_level,_where_it's_over_the_valence_edge_and_lies_at_the_defect,_from_the_conduction_edge_eV": {"r²SCAN": -1.57, "HSE06": -2.7, "DD-PBE0": -3.98, "HISS": -3.64, "HSE06, relaxed": -2.65}, "formation_energy_eV": {"r²SCAN": 6.12, "HSE06": 6.26, "DD-PBE0": 6.85, "HISS": 6.77, "HSE06, relaxed": 6.28}, "of_which_the_images'_correction_in_r²SCAN_eV": 0.1, "to_add_for_a_free_energy_eV": {"against": "1 bar of N₂ and 0.2 bar of O₂"}}, {"charge": "0", "starting_structures": "8, of which 1 shared their charge with a band, or had no bond to hold it", "its_anions": [{"atom": "N", "its_metals_(and_how_many_O_each_has)": "Ga at 1.91 Å (3 O), Ga at 1.96 Å (4 O), Zn at 1.97 Å (3 O), Zn at 2.18 Å (4 O)", "Bader_charge_e": -1.25, "spin": 0.62}], "atoms_with_at_least_0.1_of_the_hole's_spin": [{"atom": "N", "its_metals_(and_how_many_O_each_has)": "Ga at 1.91 Å (3 O), Ga at 1.96 Å (4 O), Zn at 1.97 Å (3 O), Zn at 2.18 Å (4 O)", "Bader_charge_e": -1.25, "spin": 0.62, "is_the_defect's_own_atom": true}], "from_the_chosen_site_Å": 0.05, "film's_change": {"furthest_move": "O by 0.26 Å", "bonds_broken": "1 Ga–O"}, "atoms_within_3.5_Å_xyz": "N 0.00 0.00 0.00; Ga -1.88 -0.17 0.31; Ga -0.05 -0.63 -1.85; Zn 1.38 -0.25 1.38; Zn 0.01 2.11 0.56; O -1.97 -0.83 -1.53; O -0.29 2.44 -1.37; O -1.16 1.51 2.08; O 1.39 1.70 1.87; O 1.64 0.15 -2.41; O 0.59 -2.38 -1.64; O -2.15 -1.99 0.66; O 2.38 -1.86 1.26; Ga 1.83 -2.72 -0.27; Ga 1.18 1.92 -2.40; O -3.16 1.08 0.51; O 0.94 -0.51 3.30", "formation_energy_eV": {"r²SCAN": 4.76, "HSE06": 4.92, "DD-PBE0": 4.95, "HISS": 4.99, "HSE06, relaxed": 4.9}}, {"charge": "−1", "starting_structures": "21", "it_is": "a nitride ion", "its_anions": [{"atom": "N", "its_metals_(and_how_many_O_each_has)": "Ga at 1.87 Å (3 O), Ga at 1.89 Å (4 O), Zn at 1.93 Å (3 O), Zn at 2.00 Å (4 O)", "Bader_charge_e": -1.59}], "from_the_chosen_site_Å": 0.08, "film's_change": {"furthest_move": "O by 0.36 Å", "bonds_broken": "1 Ga–O"}, "atoms_within_3.5_Å_xyz": "N 0.00 0.00 0.00; Ga -1.82 -0.30 0.34; Ga -0.03 -0.71 -1.75; Zn 1.30 -0.38 1.37; Zn 0.01 1.93 0.53; O -1.98 -0.97 -1.50; O -0.32 2.43 -1.45; O -1.14 1.47 2.18; O 1.41 1.60 1.96; O 1.67 0.06 -2.41; O 0.60 -2.49 -1.62; O -2.20 -2.11 0.70; Ga 1.15 1.82 -2.36; O -3.15 0.93 0.56; O 2.38 -1.96 1.30; Ga 1.81 -2.81 -0.24", "its_own_atoms'_wavenumbers_cm⁻¹": [753, 634, 472], "highest_filled_Kohn–Sham_level,_where_it's_over_the_valence_edge_and_lies_at_the_defect,_from_the_conduction_edge_eV": {"r²SCAN": -1.2, "HSE06": -2.28, "DD-PBE0": -3.54, "HISS": -3.11, "HSE06, relaxed": -2.32}, "formation_energy_eV": {"r²SCAN": 3.46, "HSE06": 3.16, "DD-PBE0": 2.63, "HISS": 2.86, "HSE06, relaxed": 3.13}, "of_which_the_images'_correction_in_r²SCAN_eV": 0.14, "to_add_for_a_free_energy_eV": {"against": "1 bar of N₂ and 0.2 bar of O₂", "100 °C": -0.04}}], "between_the_charges'_forms_in_r²SCAN_Å": {"+1 and 0": 2.2, "+1 and −1": 2.1, "0 and −1": 0.1}, "levels_from_the_conduction_edge_eV": {"(+1/−1)": {"r²SCAN": -1.33, "HSE06": -1.55, "DD-PBE0": -2.11, "HISS": -1.96, "HSE06, relaxed": -1.57}, "(+1/0)": {"r²SCAN": -1.36, "HSE06": -1.34, "DD-PBE0": -1.9, "HISS": -1.78, "HSE06, relaxed": -1.38}, "(0/−1)": {"r²SCAN": -1.3, "HSE06": -1.76, "DD-PBE0": -2.31, "HISS": -2.14, "HSE06, relaxed": -1.76}}, "those_levels_over_the_valence_edge_eV": {"(+1/−1)": {"r²SCAN": 0.84, "HSE06": 1.83, "DD-PBE0": 2.58, "HISS": 2.39, "HSE06, relaxed": 1.86}, "(+1/0)": {"r²SCAN": 0.8, "HSE06": 2.04, "DD-PBE0": 2.79, "HISS": 2.57, "HSE06, relaxed": 2.05}, "(0/−1)": {"r²SCAN": 0.87, "HSE06": 1.62, "DD-PBE0": 2.38, "HISS": 2.21, "HSE06, relaxed": 1.67}}, "correlation_energy_U,_the_second_electron's_level_less_the_first's_eV": {"r²SCAN": 0.07, "HSE06": -0.41, "DD-PBE0": -0.41, "HISS": -0.36, "HSE06, relaxed": -0.39}, "stablest_of_these_charges_at_the_conduction_edge,_before_any_hop": {"r²SCAN": "−1", "HSE06": "−1", "DD-PBE0": "−1", "HISS": "−1", "HSE06, relaxed": "−1"}, "those_methods_agree_on_it": true, "formation_energy_of_this_site's_bare_vacancy,_before_any_settling_elsewhere,_by_charge_eV": {"+2": {"r²SCAN": 5.2, "HSE06": 5.59, "DD-PBE0": 6.8, "HISS": 6.73, "HSE06, relaxed": 5.62}, "0": {"r²SCAN": 4.11, "HSE06": 3.89, "DD-PBE0": 3.99, "HISS": 4.15, "HSE06, relaxed": 3.89}}, "energy_of_filling_it_from_½N₂,_with_electrons_at_the_conduction_edge_eV": {"from charge 0 to −1": {"r²SCAN": -0.64, "HSE06": -0.74, "DD-PBE0": -1.36, "HISS": -1.29, "HSE06, relaxed": -0.76}, "from charge +2 to −1": {"r²SCAN": -1.74, "HSE06": -2.43, "DD-PBE0": -4.17, "HISS": -3.87, "HSE06, relaxed": -2.49}}, "note_on_the_runs": "A run of rough relaxations has up to four, with the time of all and the steps of the longest.", "run_times": ["rough r²SCAN relaxations of a search, in our DFT code, 33 runs (174 atoms): 63 to 1,050 s each on 4 vCPUs (AMD EPYC, Intel Xeon).", "relaxations with a learned potential, and not DFT, 2 runs (174 atoms): 5 to 7 s each on one shared H100.", "r²SCAN relaxation and single point, in our DFT code, 4 runs (174 atoms): 174 to 324 s each on 8 vCPUs (AMD EPYC, Intel Xeon).", "single points in HSE06, DD-PBE0, HISS, with the search for lower states, in our DFT code, 4 runs (174 atoms): 40 to 101 s each on one H100.", "HSE06 relaxation and single point, in our DFT code, 4 runs (174 atoms): 22 to 47 s each on one H100.", "r²SCAN force constants by finite differences, in our DFT code, 3 runs (174 atoms): 147 to 399 s each on 8 vCPUs (AMD EPYC).", "the molecule N₂ in each method, with its modes, in our DFT code (2 atoms): 217 s on 8 vCPUs (AMD EPYC).", "the molecule O₂ in each method, in our DFT code (2 atoms): 44 s on one H200.", "single points in r²SCAN, HSE06, DD-PBE0, HISS, with the search for lower states, in our DFT code (174 atoms): 123 s on one H100.", "single points in HSE06, with the search for lower states, in our DFT code (174 atoms): 44 s on one H100."]}